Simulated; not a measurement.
{"formula": "Rb2KPuCl6", "space_group": "P2_1/c", "property": "band gap", "method": {"name": "HSE06, without phonons or spin–orbit coupling", "program": "dft", "known_error": "We have no test on such magnets, and in our tests on four magnetic dioxides of actinides HSE06 missed the measured gap by 0.3 eV on average."}, "notes": ["The least direct gap is taken within one spin.", "Spin–orbit coupling, which is left out, splits a partly filled f shell, and may change this gap markedly.", "Coordinates of k are in the reciprocal axes of the conventional cell.", "The remaining notes are on the crystal's structure and ground state.", "A partly filled 5f shell has several states in r²SCAN, and a calculation can end in one that is up to 0.1 eV per atom above the lowest, with another gap and another ranking of the magnetic orders.", "r²SCAN puts the filled 5f levels of plutonium too high and the empty ones too low, so the real gap may be much wider than r²SCAN's, as it was by 1.5 to 2 eV in our tests of three dioxides.", "r²SCAN+rVV10 can choose the wrong magnetic order, or give one to a crystal that really has none."], "caution": "The crystal's structure or ground state is in some doubt; see the notes after the results.", "values": {"band_gap_eV": 3.74, "gap_type": "indirect, but nearly direct", "valence_top_at": "Γ", "conduction_bottom_at": "zone-boundary point k = (0, 0.5, 0.5)", "least_direct_gap_eV": 3.76, "least_direct_gap_at": "zone-boundary point k = (0.5, 0, 0)", "band_gap_with_spin_orbit_eV": null}, "structure": {"cell": {"a": 7.446, "b": 8.085, "c": 13.065, "beta": 123.67}, "sites": [["Rb", "4e", 0.2191, 0.0782, 0.7494], ["K", "2a", 0, 0, 0], ["Pu", "2d", 0.5, 0, 0.5], ["Cl", "4e", 0.1501, 0.1793, 0.4468], ["Cl", "4e", 0.2682, 0.715, 0.4395], ["Cl", "4e", 0.3774, 0.0422, 0.2625]], "relaxed_in": "r²SCAN+rVV10", "starting_structure": "a calculated one from the Alexandria database"}, "ground_state": {"method": "r²SCAN+rVV10", "program": "dft", "energy_above_hull_meV_per_atom": 31, "band_gap_eV": 1.16, "band_gap_with_spin_orbit_eV": 1.0, "magnetic_order": "ferromagnetic", "kind_of_order_is_decided_in_this_method": false}, "notes_on_the_results": {"notes": ["Both edges belong to the majority spin.", "HSE06 with spin–orbit coupling isn't set up here for magnets. The change that the coupling makes in r²SCAN+rVV10 would leave a gap of 3.58 eV, but what it does to this partly filled shell there needn't hold in HSE06.", "The remaining notes are on the crystal's structure and ground state.", "The ground state's moments on plutonium are the spins alone, without the orbital moments that spin–orbit coupling brings. The real moments on plutonium, and their order, may be quite different, or they may vanish.", "The magnetic order is undecided, since the lowest states are too close to rank with confidence."]}, "run_times": {"this_property": ["HSE06 single point with band energies, 2 runs (20 atoms, 12 k-points, bands at 6 k-points, spin-polarised): 6.2 to 11 min each on 32 vCPUs.", "PBEsol+U single point, 2 runs (20 atoms, 4 k-points, spin-polarised): 27 s to 3.4 min each on 4 vCPUs (Intel Xeon).", "PBEsol+U search for the lowest filling of the orbitals (20 atoms, 4 k-points, spin-polarised, light settings): 3.8 min on 4 vCPUs (Intel Xeon).", "Together these used 9.5 vCPU-hours."]}}